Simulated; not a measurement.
{"formula": "Na3H2F", "space_group": "C2/c", "property": "refractive index and optical absorption", "method": {"name": "r²SCAN by independent particles, moved to HSE06's gap, without excitons, local fields, phonons or spin–orbit coupling", "program": "dft", "known_error": "In our tests on 54 crystals with direct gaps over 1.2 eV, it missed the refractive index measured below the gap by 3% on average, while Abbe numbers were about a quarter too high, and absorption near the edge was often only half the measured."}, "notes": ["The onsets rest on HSE06's gap, which is too narrow in such halides, and leave out excitons, which lower a real edge and so take back part of that error. In our tests on five, that gap lay from 1.5 eV under the measured edge of absorption to 0.3 above it.", "Coordinates of k are in the reciprocal axes of the conventional cell.", "The remaining notes are on the crystal's structure and ground state.", "The gap in r²SCAN is typically 20 to 30% too narrow, by our tests."], "structure": {"cell": {"a": 5.786, "b": 9.995, "c": 5.777, "beta": 109.65}, "sites": [["Na", "4c", 0.25, 0.25, 0], ["Na", "8f", 0.2431, 0.0809, 0.5029], ["H", "4e", 0, 0.2489, 0.25], ["H", "4e", 0, 0.5831, 0.25], ["F", "4e", 0, 0.9171, 0.25]], "relaxed_in": "r²SCAN", "starting_structure": "a calculated one from the Alexandria database"}, "values": {"refractive_index_at_long_wavelengths": 1.53, "electronic_permittivity": 2.35, "refractive_index_at_589_nm": 1.56, "refractive_index_at_589_nm_by_polarisation": {"perpendicular to the bc plane": 1.56, "along b": 1.56, "along c": 1.57}, "birefringence_at_long_wavelengths": 0.011, "birefringence_at_589_nm": 0.013, "abbe_number": 26, "onset_of_direct_absorption_at_1_per_μm_eV": 5.84, "onset_above_band_gap_eV": 0.63, "onset_of_direct_absorption_at_10_per_μm_eV": 6.06, "direct_absorption_at_589_nm_per_μm": 0, "efficiency_of_an_ideal_solar_cell_0.5_μm_thick_by_direct_absorption_percent": 0.0}, "ground_state": {"method": "r²SCAN", "program": "dft", "energy_above_hull_meV_per_atom": 6, "magnetic_order": "none"}, "notes_on_the_results": {"notes": ["Every transition is moved up by 0.60 eV, which makes the least direct gap 5.48 eV, as in HSE06. The band gap in HSE06 is 5.21 eV, and without phonons nothing is absorbed between the two.", "The transition across r²SCAN's least direct gap, at a point near k = (0.7, 0, −0.16), is weak: its Kane energy 2|p|²/m is 0.12 eV, as a mean over polarisations. The first transition at that point whose mean Kane energy is 1 eV or more lies 0.96 eV higher.", "Direct absorption that is under 1 per μm, but can still matter in a thick piece, begins at the least direct gap of 5.48 eV.", "Some polarisation reaches 1 per μm at 5.83 eV, and at 5.94 eV all of them do, a spread of 0.11 eV. The first polarisation lies at 39° from c and the last at 27° from a, 82° apart.", "Up to 12 eV, the mean ε₂, smoothed by 0.1 eV, has a peak of 6.0 at 6.9 eV."]}, "run_times": {"this_property": ["HSE06 single point with band energies (12 atoms, 36 k-points, bands at 6 k-points): 15 s on 16 vCPUs (Intel Xeon).", "r²SCAN single point with independent-particle optics (12 atoms, 96 k-points, 48-point k-mesh for the optics, 71 bands, k·p interpolation between the k-points): 62 s on 4 vCPUs (Intel Xeon).", "r²SCAN single point with independent-particle optics (12 atoms, 96 k-points, 1 k-point for the optics, 23 empty bands): 13 s on 4 vCPUs (Intel Xeon).", "Together these used 9.0 vCPU-minutes."]}}